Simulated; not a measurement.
{"formula": "Cs2NaPuF6", "space_group": "Fm-3m", "property": "magnetic ground state among collinear orders", "method": {"name": "r²SCAN+U (U = 1 eV on Pu)", "program": "dft", "known_error": "Our tests don't give its error for the magnetic order of a compound of Np or Pu, and it can choose the wrong order, or give one to a crystal that really has none."}, "notes": ["The moments are spins alone, and a site's is that within a sphere whose radius is about 0.4 of its atom's shortest bond.", "The values with spin–orbit coupling rest on a further run, with no atom moved and the spins started along c. All the others leave it out. A small change in an actinide's spin doesn't show that the coupling matters little.", "The moments on plutonium are the spins alone, without the orbital moment, which opposes the spin and is usually as large or larger. The real moments on plutonium, and their order, may be quite different, or they may vanish. With five 5f electrons plutonium's real moment is about 1 μB at most, and with six it is zero, so a larger spin here doesn't mean a larger real moment.", "With spin–orbit coupling a gap in r²SCAN+U is usually too narrow, so it needn't be nearer the real one than the gap without."], "caution": "Some of these results are doubtful; see the notes after them.", "values": {"magnetic_order": "ferromagnetic", "kind_of_order_is_decided_in_this_method": false, "net_moment_μB_per_formula_unit": 5.0, "magnetisation_T": 0.3, "site_moments_μB": {"Pu": 4.36}, "with_spin_orbit": {"sizes_of_spin_moments_μB": {"Pu": 4.21}, "net_spin_moment_μB_per_formula_unit": 4.86}, "without_it_on_the_same_k_points": {"sizes_of_spin_moments_μB": {"Pu": 4.36}, "net_spin_moment_μB_per_formula_unit": 5.0}, "list_of_orders": [{"order": "parallel spins", "energy_meV_per_magnetic_atom": 0}, {"order": "spins opposed in all of the Pu–Pu pairs at 6.48 Å and half at 6.51 Å", "energy_meV_per_magnetic_atom": 0.1}, {"order": "spins opposed in half of the Pu–Pu pairs at 6.48 Å and half at 6.51 Å", "energy_meV_per_magnetic_atom": 0.1}, {"order": "spins opposed in none of the Pu–Pu pairs at 6.48 Å and all at 6.51 Å", "energy_meV_per_magnetic_atom": 0.1}]}, "structure": {"cell": {"a": 9.188}, "sites": [["Cs", "8c", 0.25, 0.25, 0.25], ["Na", "4a", 0, 0, 0], ["Pu", "4b", 0.5, 0.5, 0.5], ["F", "24e", 0.2512, 0, 0]], "relaxed_in": "r²SCAN+U (U = 1 eV on Pu)", "starting_structure": "a calculated one from the Alexandria database"}, "ground_state": {"method": "r²SCAN+U", "program": "dft", "energy_above_hull_meV_per_atom": 8}, "notes_on_the_results": {"notes": ["By their coarse meshes of k-points, the list's energies can be several meV off.", "The lowest orders that were compared lie within 1 meV per magnetic atom of each other, so in this method the crystal would order only below about 10 K, if at all, unless other pairs of spins couple more strongly.", "The magnetic order is undecided, since the lowest states are too close to rank with confidence. One of them has opposed spins and no net moment, and the values are for another.", "This is the lowest state found from four collinear starts. The list's distances and energies, per Pu, are from rougher runs with fewer k-points, on the structure relaxed from parallel spins. With the full k-points, and relaxed only where that promised a gain, the best other state lies within 0.1 meV per Pu of it.", "An order of the f orbitals strains the crystal by up to 0.6% and shifts atoms by up to 0.02 Å, which is averaged out in the structure that is given. Before that averaging, Pu has 6 F (4 at 2.27 and 2 at 2.31 Å).", "The electrons with a U may settle in several states, and this is the lowest that a search found in this cell. The orbitals with a U have less symmetry than the starting structure, and the atoms were free to follow. A run that starts from free atoms' orbitals, with high parallel spins, ends instead in a metal. That lies 90 meV per atom above the lowest state that a search of the orbitals finds, with both on a starting guess that a learned potential had relaxed and DFT hadn't."]}}